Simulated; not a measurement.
{"material": "A free film of polar orthorhombic (Pca2₁) Hf0.5Zr0.5O2 with (011) faces, 8 layers of cations thick, with its lattice free, with 1 × (OH⁻ added on the polarisation's positive face and H⁺ added on its negative one) in the cell", "series": ["A free film of polar orthorhombic (Pca2₁) Hf0.5Zr0.5O2 with (011) faces, 8 layers of cations thick, with 1 × (OH⁻ added on the polarisation's positive face and H⁺ added on its negative one) in the cell. What changes is the strain.", "A free film of polar orthorhombic (Pca2₁) Hf0.5Zr0.5O2 with (011) faces, 8 layers of cations thick, with its lattice free. What changes is what cancels the polarisation's bound charge.", "A free film of a compound in the phase polar orthorhombic (Pca2₁) with (011) faces, 8 layers of cations thick, with its lattice free, with 1 × (OH⁻ added on the polarisation's positive face and H⁺ added on its negative one) in the cell. What changes is the compound."], "method": "Plane-wave PAW DFT in VASP 6.6.1, with static nuclei and a 600 eV cutoff, on a neutral periodic film of Zr8Hf8O33H2 with 14 Å of vacuum and a dipole correction. It was cut from the crystal's r²SCAN+rVV10 structure (indexed on a cell of 5.248, 5.039 and 5.061 Å at 90.0°, 90.2° and 90.0°), with a face of 5.248 × 7.142 Å at 89.9°. Hf and Zr fill alternate planes, which cross the film. Energies are on a 2×1 k-mesh that is shifted off Γ. Levels are on a 2×2 one with Γ, which can miss a band's edge, and so are HSE06's energies, as differences from r²SCAN+rVV10's. One-shot HSE06 is HSE06's energy and levels on r²SCAN+rVV10's orbitals, without self-consistency. There is no vibrational energy, substrate or electrode. It began as the film that was found at that lattice with the help of the learned potential PET-MAD, whose search is in its own record, and r²SCAN+rVV10 then relaxed its atoms and its face's cell, with steps from PET-MAD. Areas are those before that, and its bonds are compared with the crystal's with that strain undone. Every atom was free, with no symmetry. The other functionals' values are single points on that structure and on its crystal's. By our own marks, a film keeps its phase if at most a twentieth of its middle layers' bonds break, as few are new, and as vectors they lie within 0.35 Å of the crystal's on average. A bond that moves by over 1.2 Å counts as broken.", "known_errors": ["We have no measured energy for this sort of ending.", "The crystals' ionisation energies in HSE06, one-shot or self-consistent, against 9 from photoemission on oxides and GaN: 7% off on average (our mark is 10%), and 3 are too large in size; the changes between them are 71% off (mark 50%), and 24 of 27 go the right way. This missed our marks.", "A search with twice the effort, from another seed, found a lower form, by over 0.02 J/m², in 3 of 34 films with an ending or moved ions that keep their phase. The largest gain was 0.09 J/m², or 8% of their mean surface energy.", "The records give the forms so found, but a film with no such start may have missed as much.", "With hydrogen on the faces, the levels depend on which of several nearly tied arrangements is lowest. In 33 of our first 94 watered films with several forms, those within 0.1 eV of each other differed by over 0.5 eV in the vacuum's step, and by up to 1.9 eV, or 30% of an ionisation energy.", "In PBEsol, Quantum ESPRESSO's energies for each area differ from VASP's by 1.1% on average, in 82 of our bare films.", "On average over the 306 of our bare Hf0.5Zr0.5O2 films that had both, one-shot HSE06 differs from self-consistent HSE06 by 0.2% in the energy for each area, +0.05 eV (+0.6%) in the ionisation energy and +0.13 eV (+2.4%) in the gap."], "doubts": ["Some of these results are doubtful; see the notes after them."], "thickness_at_the_crystal's_density_nm": 1.43, "r²SCAN+rVV10_phase": "Of the 81 bonds that its middle has as cut, it has broken 0, and it has made 1 new. As vectors they lie 0.12 Å from the crystal's. The coordination there is 6.7. So it keeps its phase.", "energies": {"about": "The film's energy over that of its crystal and the gases, for the area of its two faces, so it's their mean. The cell takes up 1 H2O, as free molecules at 0 K.", "surface_energy_J_per_m2": {"r²SCAN+rVV10": 1.356, "r²SCAN": 1.145, "PBEsol": 1.046, "LDA": 1.18, "one-shot HSE06": 1.051, "HSE06": 1.048, "spread_as_percent_of_the_main_value": 23}, "the_compound's_usual_phase": "monoclinic (P2₁/c)", "the_film's_energy_over_that_phase's_crystal_and_the_gases_meV_per_cation": {"r²SCAN+rVV10": 435.3, "r²SCAN": 389.6, "PBEsol": 361.2, "LDA": 388.5, "one-shot HSE06": 373.3, "HSE06": 373.0}, "its_own_crystal's_part_of_that_meV_per_cation": {"r²SCAN+rVV10": 38.7, "r²SCAN": 54.6, "PBEsol": 55.2, "LDA": 43.3, "one-shot HSE06": 66.1, "HSE06": 66.5}, "energy_of_the_change_from_the_bare_film_eV": {"for": "each pair of charges", "r²SCAN+rVV10": 0.042, "r²SCAN": 0.299, "PBEsol": 0.499, "LDA": 0.11, "one-shot HSE06": 0.625, "HSE06": 0.648, "methods_agree_on_the_sign": "yes"}}, "r²SCAN+rVV10_stress": {"principal_strains_percent": [0.56, -2.11], "energy_gained_by_freeing_the_lattice_meV_per_cation": 11.3}, "r²SCAN+rVV10_polarisation": {"the_crystal's_bound_charge_by_formal_charges": "0.91 e on each face of the cell (39 μC/cm²), positive on the bottom", "opposite_charge_of_the_moved_ions_e": 1, "cations'_mean_shift_against_the_anions_along_x_y_and_the_normal_A": {"in_the_crystal": [0.016, 0.204, -0.203], "in_the_film's_middle": [0.02, 0.223, -0.223]}, "about_that_shift": "The film's is the crystal's, plus the mean change in each middle cation's offset from the centre of the 8 anions that are its nearest in the unstrained crystal.", "that_shift_in_the_middle_along_the_crystal's_as_percent_of_it": 110}, "levels_eV": {"the_top's_vacuum_over_the_bottom's": {"r²SCAN+rVV10": -1.0, "r²SCAN": -1.01, "PBEsol": -0.88, "LDA": -0.83, "HSE06": -1.16}, "about_the_edges": "Against the vacuum beside each face. The film's own edges are its last filled and first empty levels, wherever in the film they lie. The crystal's edges are those of the bulk, placed by the mean potential at the middle layers' cations, so they leave out surface states and confinement.", "the_film's_own_edges": {"r²SCAN+rVV10": {"top": {"ionisation_energy": 6.13, "electron_affinity": 1.88}, "bottom": {"ionisation_energy": 7.13, "electron_affinity": 2.88}, "gap": 4.25}, "one-shot HSE06": {"top": {"ionisation_energy": 6.88, "electron_affinity": 1.43}, "bottom": {"ionisation_energy": 7.88, "electron_affinity": 2.43}, "gap": 5.45}, "HSE06": {"top": {"ionisation_energy": 6.74, "electron_affinity": 1.48}, "bottom": {"ionisation_energy": 7.9, "electron_affinity": 2.64}, "gap": 5.26}}, "the_crystal's_edges": {"r²SCAN+rVV10": {"top": {"ionisation_energy": 6.31, "electron_affinity": 1.73}, "bottom": {"ionisation_energy": 7.31, "electron_affinity": 2.73}, "gap": 4.58}, "one-shot HSE06": {"top": {"ionisation_energy": 7.06, "electron_affinity": 1.27}, "bottom": {"ionisation_energy": 8.06, "electron_affinity": 2.27}, "gap": 5.79}, "HSE06": {"top": {"ionisation_energy": 6.97, "electron_affinity": 1.26}, "bottom": {"ionisation_energy": 8.13, "electron_affinity": 2.42}, "gap": 5.71}}}, "r²SCAN+rVV10_structure": {"about": "Coordinations are Hoppe's effective ones, with their weighted bond lengths. An anion's charge is Bader's, with its hydrogens'. A face's anions are those down to 1.2 Å under its outer layer of cations.", "space_group_within_0.05_A": "P1", "its_cut_leaves_two_like_faces": false, "the_crystal": {"coordination": 6.8, "bond_A": 2.139, "bader_charge_e": 2.67, "anions": ["4 O on 3 cations at 2.11 Å, -1.33 e", "4 O on 4 cations at 2.18 Å, -1.34 e"]}, "layers_of_cations_from_the_top": {"coordination": [5.3, 6.8, 6.7, 6.7, 6.7, 6.8, 6.5, 5.6], "bond_A": [2.082, 2.141, 2.134, 2.133, 2.135, 2.141, 2.131, 2.077], "bader_charge_e": [2.62, 2.68, 2.66, 2.67, 2.66, 2.66, 2.65, 2.61]}, "spacings_between_them_A": [1.628, 1.882, 1.758, 1.846, 1.744, 1.986, 1.397], "their_changes_from_the_crystal's_percent": [-8.4, 4.9, -1.1, 2.9, -1.8, 10.7, -21.4], "each_face's_anions_and_any_foreign_ones_inside": {"top": ["1 O on 2 cations at 2.04 Å, -1.31 e", "3 O on 3 cations at 2.11 Å, -1.31 e", "1 OH on 2 cations at 2.20 Å, -0.71 e"], "bottom": ["1 O on 2 cations at 1.99 Å, -1.26 e", "3 O on 3 cations at 2.09 Å, -1.29 e", "1 OH on 1 cation at 1.93 Å, -0.64 e"]}, "cell_A": [[5.278, -0.003, 0.0], [0.015, 6.991, 0.0], [0.0, 0.0, 29.8]], "fractional_positions": {"H": "0.0075 0.9043 0.7658; 0.0612 0.8616 0.2342", "O": "0.3931 0.9705 0.7654; 0.2689 0.5013 0.7482; 0.8689 0.8845 0.7450; 0.7371 0.4584 0.7391; 0.1235 0.2121 0.7035; 0.2291 0.7547 0.6871; 0.6231 0.1401 0.6842; 0.7248 0.7169 0.6768; 0.3534 0.4622 0.6448; 0.8585 0.3977 0.6283; 0.2607 0.0077 0.6257; 0.7604 0.9651 0.6148; 0.1206 0.7180 0.5840; 0.2315 0.2590 0.5657; 0.6193 0.6420 0.5648; 0.7317 0.2177 0.5563; 0.3661 0.9618 0.5250; 0.8686 0.8941 0.5048; 0.2659 0.5145 0.5046; 0.7603 0.4703 0.4957; 0.1228 0.2181 0.4659; 0.6076 0.1285 0.4449; 0.2408 0.7663 0.4432; 0.7402 0.7173 0.4333; 0.8550 0.3657 0.3949; 0.3104 0.4694 0.3930; 0.2486 0.0264 0.3813; 0.7506 0.9735 0.3698; 0.6691 0.6097 0.3345; 0.1683 0.7391 0.3314; 0.2592 0.2571 0.3169; 0.7708 0.2438 0.3145; 0.9920 0.9482 0.2557", "Zr": "0.4547 0.2341 0.7392; 0.9628 0.9750 0.6762; 0.4613 0.7384 0.6219; 0.9617 0.4792 0.5597; 0.4682 0.2406 0.5019; 0.9587 0.9934 0.4344; 0.4666 0.7539 0.3784; 0.0042 0.4737 0.3357", "Hf": "0.5155 0.7204 0.7360; 0.0143 0.4932 0.6898; 0.5275 0.2314 0.6178; 0.0280 0.9964 0.5619; 0.5351 0.7349 0.4959; 0.0327 0.5055 0.4463; 0.5281 0.2366 0.3690; 0.0257 0.0219 0.3180"}}, "notes_on_the_results": {"doubts": ["The bare film leaves this phase, so the energy of the change from it includes that, and is only rough. "]}, "run_times": ["a crystal's r²SCAN+rVV10 relaxation in VASP, with steps from PET-MAD, 2 runs (12 atoms): 255 to 281 s each on 16 vCPUs (AMD EPYC, Intel Xeon).", "a search of the faces with the learned potential PET-MAD, 6 runs (48 to 51 atoms): 280 to 866 s each on 16 vCPUs (AMD EPYC, Intel Xeon).", "a film's r²SCAN+rVV10 relaxation in VASP, with steps from PET-MAD, 15 runs (48 to 51 atoms): 423 to 2,193 s each on 16 vCPUs (AMD EPYC, Intel Xeon).", "relaxations with the learned potential PET-MAD, 5 runs (48 to 51 atoms): 28 to 83 s each on 8 vCPUs (AMD EPYC, Intel Xeon).", "a film's single points in VASP, in r²SCAN+rVV10, r²SCAN, PBEsol and the LDA, with Bader's charges by critic2, 2 runs (48 to 51 atoms): 440 to 730 s each on 16 vCPUs (AMD EPYC, Intel Xeon).", "a film's one-shot HSE06 single point in VASP, after one in r²SCAN+rVV10, 2 runs (48 to 51 atoms): 589 to 625 s each on 16 vCPUs (Intel Xeon).", "a film's HSE06 single point in VASP, after one in r²SCAN+rVV10, 2 runs (48 to 51 atoms): 5,173 to 6,581 s each on 32 vCPUs (AMD EPYC, Intel Xeon).", "a crystal's single points in VASP, in r²SCAN+rVV10, r²SCAN, PBEsol and the LDA, with Bader's charges by critic2 (12 atoms): 135 s on 8 vCPUs (AMD EPYC).", "a crystal's one-shot HSE06 single point in VASP, after one in r²SCAN+rVV10, 3 runs (12 atoms): 174 to 210 s each on 8 vCPUs (AMD EPYC).", "a crystal's HSE06 single point in VASP, after one in r²SCAN+rVV10, 3 runs (12 atoms): 929 to 1,441 s each on 32 vCPUs (AMD EPYC).", "a crystal's single points in VASP, in r²SCAN+rVV10, r²SCAN, PBEsol and the LDA, with Bader's charges by critic2, 2 runs (12 atoms): 169 to 322 s each on 16 vCPUs (AMD EPYC).", "a molecule's r²SCAN+rVV10 relaxation in VASP, and its single points in the other functionals (3 atoms): 457 s on 16 vCPUs (AMD EPYC)."]}